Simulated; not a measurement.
{"conductor": "TiSi2 (C54)", "space_group": "Fddd", "boundary": "(011) twin boundary", "disorientation_deg": 88, "guest": "W in place of Si", "series": ["The resistance that guests add to the (011) twin boundary of TiSi2 (C54)", "The resistance that W adds to conductors' grain boundaries"], "method": "Landauer transmission at zero bias between two semi-infinite perfect crystals, from plane-wave PAW DFT in our DFT code, in r²SCAN, PBEsol and LAK (the meta-GGA of Lebeda, Aschebrock and Kümmel), all on one structure. The junction's potential comes from a slab of 98 atoms, with about 15 Å or more of each crystal, k-points that span 38 Å or more, a Gaussian smearing of 0.1 eV and no search for lower electronic states. Each crystal's potential comes from a bulk run of its own. The plane waves fade out smoothly around 360 eV in r²SCAN, 330 eV in PBEsol and 570 eV in LAK. The conductance per area, G, is averaged over the electrons' energies at 300 K, with the atoms at rest, and is summed over 1,296 inequivalent k-points in r²SCAN, which the program refined. With G₁ and G₂ the perfect crystals' ballistic conductances, the specific resistance is 1/G − (1/G₁ + 1/G₂)/2, a formula that takes the arriving electrons' directions to be randomised. 1 fΩ m² is 10⁻¹⁵ Ω m². Those sizes and methods are of the cell with 3.53 guests per nm². The clean boundary has the same cutoffs, in its own repeat.", "structure_found_by": "The clean boundary is flat, ordered and at 0 K. 1,394 trials on interatomic potentials, ranked by the learned potential PET-MAD, proposed its forms, at the crystal's own composition. r²SCAN relaxed the best in a periodic bicrystal, whose boundaries are about 12 Å apart, and this is the lowest that ended soundly, or the simplest that ties with it. It was then set between two perfect crystals at r²SCAN's lattice, which were held at the offset of that bicrystal's grains, and r²SCAN relaxed the 19 Å between them again, in a slab with about 7 Å or more of each. At 0.88 guests per nm², a learned potential proposed the guest's sites, r²SCAN relaxed 2 of them, and the lowest sound one was taken. Each denser cell starts from that site in a smaller repeat, with no new search, so it needn't be the lowest form at its coverage, and whether it would form wasn't calculated. Every cell was relaxed as a bicrystal with guests at one of its two boundaries, whose grains could part and slide, and then between perfect crystals as the clean one was. The guests are an ordered array, and not a random one. The dilute guest had no moment over 0.1 μB, so no cell has spin.", "tests": "On 15 ordered grain boundaries in 11 conductors, 25 Å of each crystal in the slab changed the resistance by at most 0.5%. Relaxing a region about 10 Å thicker around each of those boundaries changed its resistance by at most 2%. As a second code, SIESTA with TBtrans repeated 200 of our smaller ordered boundaries in PBEsol, on the same structures and by the same formula. Of those, 95 had a guest, and 183 were drawn at random. It gave no result on 2 more. Our DFT code's whole resistance differed from SIESTA's by a median 1.3%, and by at most 20%. In seven null tests, in which the guest was the host's own atom in a shaken supercell, the resistance came within 1.5% of the clean boundary's, and our margin for a real change is twice that. Without the refined run, what the guests add in the main method moved by a median 0.2% of the clean boundary's resistance, and by at most 3%, in 51 cells of 19 cases. A null test at copper's coherent twin was then 3.6% off, so without that run the margin is 7% at a boundary that reflects under a tenth.", "lab_check": "We found no usable measurement of what a known amount of an impurity adds to a boundary's resistance. On elemental metals' clean boundaries this method missed its lab check, as in earlier studies, since real polycrystals resisted up to several times as much.", "the_dilute_site": {"about": "In r²SCAN, PBEsol and RPBE, on r²SCAN's structures, scaled to each method's lattice, at a fixed length and at 0 K. A negative energy favours the boundary over the guest's lowest such site in the bulk. In 20 tests, twice the area moved such an energy by about 0.04 eV on average (3 to 6% of the mean size), and by 0.2 eV at most. The lab check above isn't of these energies.", "sort": "in place of Si", "distance_from_the_boundary's_plane_A": 1.32, "segregation_energy_eV": {"r²SCAN": -0.32, "PBEsol": -0.31, "RPBE": -0.32}}, "by_coverage": [{"guests_per_nm2": 0.88, "guests'_spacing_along_their_rows_and_between_those_A": [11.2, 10.1], "doubts": ["Some of these results are doubtful; see the notes after them."], "results": {"r²SCAN": {"specific_resistance_fOhm_m2": 1.06, "conductance_per_fOhm_m2": 0.3706, "perfect_crystal's_ballistic_conductance_per_fOhm_m2": 0.612, "percent_of_channels_reflected": 39.4, "program's_estimate_of_the_k_sum's_error_in_the_conductance_percent": 0.9}, "PBEsol": {"specific_resistance_fOhm_m2": 1.04, "conductance_per_fOhm_m2": 0.3743, "perfect_crystal's_ballistic_conductance_per_fOhm_m2": 0.612, "percent_of_channels_reflected": 38.8, "program's_estimate_of_the_k_sum's_error_in_the_conductance_percent": 0.8}, "LAK": {"specific_resistance_fOhm_m2": 1.04, "conductance_per_fOhm_m2": 0.3749, "perfect_crystal's_ballistic_conductance_per_fOhm_m2": 0.615, "percent_of_channels_reflected": 39.1, "program's_estimate_of_the_k_sum's_error_in_the_conductance_percent": 0.7}}, "clean_boundary's_specific_resistance_fOhm_m2": {"r²SCAN": 0.827, "PBEsol": 0.783, "LAK": 0.814}, "added_resistance_fOhm_m2": {"r²SCAN": 0.237, "PBEsol": 0.253, "LAK": 0.228}, "added_as_percent_of_the_clean": {"r²SCAN": 29, "PBEsol": 32, "LAK": 28}, "agreement": "All 3 methods with a value have it raise the resistance, by 28% to 32%.", "in_r²SCAN": {"guest's_neighbours_within_1.25_times_its_shortest_bonds_A": {"Si": [2.45, 2.55, 2.59, 2.65, 2.84, 3.03], "Ti": [2.57, 2.6, 2.64, 2.89, 2.94]}, "widening_over_the_clean_boundary_A": 0.04, "grains'_slide_from_the_start_A": 0.03, "largest_change_in_a_distance_under_3.5_A_from_the_start_A": 0.01, "guest's_Bader_charge_e": -0.27}, "notes_on_the_results": {"doubts": ["In r²SCAN and PBEsol and LAK this cell or the clean one lacks the second, refined self-consistent run, so their difference is less sure."]}}, {"guests_per_nm2": 3.53, "guests'_spacing_along_their_rows_and_between_those_A": [4.8, 5.9], "doubts": ["Some of these results are doubtful; see the notes after them."], "results": {"r²SCAN": {"specific_resistance_fOhm_m2": 1.66, "conductance_per_fOhm_m2": 0.3039, "perfect_crystal's_ballistic_conductance_per_fOhm_m2": 0.611, "percent_of_channels_reflected": 50.3, "program's_estimate_of_the_k_sum's_error_in_the_conductance_percent": 0.7}, "PBEsol": {"specific_resistance_fOhm_m2": 1.65, "conductance_per_fOhm_m2": 0.3041, "perfect_crystal's_ballistic_conductance_per_fOhm_m2": 0.611, "percent_of_channels_reflected": 50.2, "program's_estimate_of_the_k_sum's_error_in_the_conductance_percent": 0.7}, "LAK": {"specific_resistance_fOhm_m2": 1.63, "conductance_per_fOhm_m2": 0.3071, "perfect_crystal's_ballistic_conductance_per_fOhm_m2": 0.615, "percent_of_channels_reflected": 50.1, "program's_estimate_of_the_k_sum's_error_in_the_conductance_percent": 0.7}}, "clean_boundary's_specific_resistance_fOhm_m2": {"r²SCAN": 0.827, "PBEsol": 0.783, "LAK": 0.814}, "added_resistance_fOhm_m2": {"r²SCAN": 0.829, "PBEsol": 0.868, "LAK": 0.817}, "added_as_percent_of_the_clean": {"r²SCAN": 100, "PBEsol": 111, "LAK": 100}, "agreement": "All 3 methods with a value have it raise the resistance, by 100% to 111%.", "in_r²SCAN": {"guest's_neighbours_within_1.25_times_its_shortest_bonds_A": {"Si": [2.45, 2.56, 2.61, 2.63, 2.92, 3.07], "Ti": [2.57, 2.59, 2.68, 2.87, 2.98]}, "widening_over_the_clean_boundary_A": 0.15, "grains'_slide_from_the_start_A": 0.17, "largest_change_in_a_distance_under_3.5_A_from_the_start_A": 0.17, "guest's_Bader_charge_e": -0.31}, "notes_on_the_results": {"doubts": ["In r²SCAN and PBEsol and LAK this cell or the clean one lacks the second, refined self-consistent run, so their difference is less sure."]}}], "the_boundary": {"about": "In r²SCAN, for the clean boundary in the periodic bicrystal. A bond joins unlike atoms within 3.47 Å. An atom is disturbed if its neighbours lie, as a root mean square, over a tenth of the shortest bond from their places in either grain.", "lattice_constants_A": [4.779, 8.228, 8.521], "energy_J_m2": 0.273, "excess_volume_A3_per_A2": 0.12, "repeat's_area_A2": 28.3, "the_boundary's_plane_is": "a mirror", "disturbed_atoms_per_nm2": 35.3, "net_bonds_missing_per_nm2": 0.0, "shortest_distances_A": {"bicrystal": {"Si–Si": 2.31, "Si–Ti": 2.48, "Ti–Ti": 3.18}, "bulk": {"Si–Si": 2.52, "Si–Ti": 2.55, "Ti–Ti": 3.19}}}, "structure_at_3.53_guests_per_nm2": {"guest's_place_among_the_atoms_between_counted_from_0": 16, "repeat_in_the_plane_A": [[4.7789, 0.0, 0.0], [0.0, 5.9227, 0.0]], "lower_crystal": {"fills_the_heights_below_A": 2.519, "vectors_A": [[-4.7789, 0.0, 0.0], [0.0, -5.9227, 0.0], [2.3894, 2.8576, 2.9596]], "atoms_A": [["Ti", 4.174, 1.486, 5.96], ["Ti", 2.979, 1.59, 3.0], ["Si", 1.784, 0.765, -0.921], ["Si", 1.784, 2.623, 1.003], ["Si", 2.979, -0.339, 1.003], ["Si", 2.979, 3.519, 4.998]]}, "atoms_between_A": [["Ti", 1.784, 4.551, 3.001], ["Ti", 2.981, 1.587, 3.001], ["Si", 4.179, 5.479, 3.961], ["Si", 0.585, 2.519, 3.962], ["Si", 2.984, 3.514, 4.995], ["Si", 1.774, 0.558, 4.999], ["Ti", 4.181, 1.492, 5.97], ["Ti", 0.582, 4.448, 5.979], ["Si", 1.782, 2.399, 6.873], ["Si", 2.993, 5.353, 6.886], ["Si", 0.584, 0.504, 8.003], ["Si", 4.165, 3.432, 8.048], ["Ti", 2.997, 1.306, 8.852], ["Ti", 1.787, 4.392, 8.893], ["Si", 4.244, 5.219, 9.993], ["Si", 0.672, 2.265, 10.026], ["W", 3.052, 3.073, 10.722], ["Si", 1.974, 0.203, 10.88], ["Ti", 0.729, 4.112, 12.043], ["Ti", 4.268, 1.133, 12.109], ["Si", 3.082, 3.188, 13.173], ["Si", 1.896, 0.219, 13.229], ["Si", 0.721, 2.228, 14.089], ["Si", 4.302, 5.154, 14.118], ["Ti", 3.129, 1.296, 15.107], ["Ti", 1.917, 4.25, 15.116], ["Si", 0.729, 0.37, 16.055], ["Si", 4.325, 3.323, 16.068], ["Si", 3.127, 5.284, 17.101], ["Si", 1.928, 2.316, 17.103], ["Ti", 0.736, 4.354, 18.06], ["Ti", 4.321, 1.392, 18.062], ["Si", 3.127, 3.42, 19.024], ["Si", 1.929, 0.462, 19.022], ["Si", 4.32, 5.387, 20.055], ["Si", 0.736, 2.425, 20.056], ["Ti", 3.126, 1.496, 21.019], ["Ti", 1.929, 4.458, 21.019]], "upper_crystal": {"fills_the_heights_above_A": 21.5, "vectors_A": [[4.7789, 0.0, 0.0], [0.0, 5.9227, 0.0], [-2.3894, -2.8576, 2.9596]], "atoms_A": [["Ti", 0.735, 4.356, 18.059], ["Ti", 1.93, 4.252, 15.1], ["Si", 3.125, 5.077, 11.178], ["Si", 3.125, 3.22, 13.102], ["Si", 1.93, 6.181, 13.102], ["Si", 1.93, 2.323, 17.098]]}}, "run_times": ["r²SCAN relaxation between two leads, in our DFT code (66 atoms): 9 s on one H200.", "r²SCAN relaxation of a bicrystal and its third vector, in our DFT code (192 atoms): 169 s on 32 vCPUs (Intel Xeon).", "r²SCAN relaxation of a bicrystal and its third vector, in our DFT code (192 atoms): 12 s on one H200.", "r²SCAN relaxation between two leads, in our DFT code (264 atoms): 21 s on one H100.", "r²SCAN transmission in our DFT code, 2 runs (98 to 392 atoms): 80 to 496 s each on one H100.", "PBEsol transmission in our DFT code, 2 runs (98 to 392 atoms): 87 to 539 s each on one H100.", "LAK transmission in our DFT code, 2 runs (98 to 392 atoms): 120 to 769 s each on one H100.", "r²SCAN transmission in our DFT code (98 atoms): 1,299 s on 32 vCPUs (Intel Xeon).", "PBEsol transmission in our DFT code (98 atoms): 476 s on 32 vCPUs (Intel Xeon).", "LAK transmission in our DFT code (98 atoms): 1,517 s on 32 vCPUs (Intel Xeon).", "r²SCAN relaxation of a bicrystal and its third vector, in our DFT code, 2 runs (48 atoms): 20 to 231 s each on 16 vCPUs (AMD EPYC, Intel Xeon).", "r²SCAN relaxation between two leads, in our DFT code (66 atoms): 151 s on 32 vCPUs (Intel Xeon)."]}